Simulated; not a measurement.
{"formula": "La5Ti2O12", "space_group": "C2/m", "property": "surface energy and work function", "of": {"face": "(1 0 0)", "terminations": ["4 O, with 2 La at 0.44 Å beneath it as cut", "LaTi2O4, with 4 O at 1.92 Å beneath it as cut"]}, "method": {"name": "r²SCAN on a slab", "program": "dft", "known_error": "In our r²SCAN tests on four faces of Fe and Ni, work functions were 0.25 to 1.0 eV too low, and Fe's mean surface energy matched measurement; other magnets' are untested."}, "notes": ["The slab was started in the crystal's magnetic order, and no other was tried at the face.", "The surface stress is rough: in our test on one face of a metal, it went from 0.8 to 1.9 N/m with the mesh and the thickness.", "The cut breaks 8.5 La–O (2.43 to 2.46 Å) and 4.3 Ti–O (1.93 Å) bonds per nm², for the two new faces together.", "The slab's two sides differ, so its energy and stress are their means, and any pair of numbers is in the order of the terminations.", "The slab is bare and stoichiometric. A learned potential (PET-OMat) chose its cut and starting positions, from which r²SCAN relaxed it, with its middle held. A reconstruction may have been missed, and no other thickness was tried.", "The remaining notes are on the crystal's structure and ground state.", "r²SCAN can give a metal moments that are too large, or that the real one lacks, and can choose the wrong order."], "caution": "Some of these results are doubtful; see the notes after them.", "structure": {"cell": {"a": 12.854, "b": 6.072, "c": 7.732, "beta": 107.27}, "sites": [["La", "2a", 0, 0, 0], ["La", "4i", 0.3054, 0, 0.6607], ["La", "4i", 0.3105, 0, 0.1463], ["Ti", "4h", 0, 0.2366, 0.5], ["O", "4i", 0.0016, 0, 0.6699], ["O", "4i", 0.4983, 0, 0.6699], ["O", "8j", 0.1554, 0.2481, 0.0789], ["O", "8j", 0.1567, 0.2635, 0.5775]], "relaxed_in": "r²SCAN", "starting_structure": "a calculated one from the Alexandria database", "slab": {"atoms": 76, "thickness_A": 12.3, "surface_cell": {"a": 7.73, "b": 12.14, "gamma": 90.0}}}, "values": {"mean_surface_energy_J_per_m2": 0.92, "work_function_eV": [6.04, 3.71], "mean_tensile_surface_stress_averaged_over_directions_N_per_m": 0.3, "outer_atoms_move_out_from_slab_middle_A": [{"O": {"least": -0.21, "greatest": -0.04}}, {"O": {"least": -0.02, "greatest": 0.61}, "Ti": 0.02, "La": -0.2}]}, "ground_state": {"method": "r²SCAN", "program": "dft", "energy_above_hull_meV_per_atom": 72, "magnetic_order": "ferromagnetic", "kind_of_order_is_decided_in_this_method": false}, "notes_on_the_results": {"notes": ["Relaxing doubles the face's cell.", "It moves O atoms by up to 1.0 Å, so the values are of a face that has rearranged, and may no longer end as it was cut.", "The slab has a gap of 0.15 eV, at whose middle the Fermi level is taken.", "The remaining notes are on the crystal's structure and ground state.", "The magnetic order is undecided, since the lowest states are too close to rank with confidence.", "The crystal's carriers and moments are those of holes in its anions' p bands. A functional without exact exchange spreads such holes too far, and so can a hybrid on the same symmetric structure. A real crystal would probably trap them, on single anions or in bonds between two, and not be a magnetic metal."]}, "run_times": {"this_property": ["The learned potential PET-OMat, first guess at the structure, which DFT may not use (19 atoms): 8 s on 4 vCPUs (AMD EPYC).", "The learned potential PET-OMat, screening and relaxations of candidate slabs, 3 runs (at most 96 atoms): from 2.8 min (1 face) to 7.6 min (14 faces) on 16 vCPUs (AMD EPYC), summing to 14 min.", "r²SCAN relaxation in a fixed cell, 6 runs (spin-polarised, cell with vacuum): from 94 s (38 atoms, 36 k-points, 6 steps) to 10 min (76 atoms, 18 k-points, 9 steps) on 16 vCPUs (AMD EPYC), summing to 35 min.", "r²SCAN single point, 9 runs: from 64 s (19 atoms, 9×9×9 k-mesh, spin-polarised) to 8.0 min (76 atoms, 35 k-points, spin-polarised, cell with vacuum) on 16 vCPUs (AMD EPYC), summing to 31 min.", "r²SCAN single point (19 atoms, 800 k-points, spin-polarised): 7 s on one H100 GPU.", "r²SCAN single point with band energies, 2 runs (76 atoms, cell with vacuum): 2.1 min (45 k-points, bands at 14 k-points) and 8.7 min (35 k-points, bands at 17 k-points, spin-polarised) on 16 vCPUs (AMD EPYC).", "Together these used 24 vCPU-hours and 7 s of an H100.", "These runs were for 5 cuts of its faces together."]}}